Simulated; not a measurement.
{"case": "Mn in place of Al or Ga at the interface of AlN on GaN(0001)", "method": "The results below are calculated by density functional theory, and not measured. Each follows the name of its functional. The learned potential PET-MAD relaxed 67 starting structures. From its lowest and displacements of the best, r²SCAN in our DFT code (PAW, 500 eV, Gaussian smearing of 0.1 eV) relaxed 18 to 0.02 eV/Å on a shifted 4×4 k-mesh, and gave the listed sites' values on 10×10. The cell keeps the clean superlattice's size. HSE06, also in our DFT code, ran on the whole cell at r²SCAN's structures. Its value is its difference from r²SCAN on 4×4, added to r²SCAN's. Taking that on 3×3 instead moves the energies and shifts that are given by up to 0.03 eV. Band edges are the bulk crystal's in the same functional, placed in the cell by the potential at its atoms. A site has spin only where a moment is given, but HSE06 also allows it on the others that have no wide gap. Nothing has spin–orbit coupling.", "check_against_measurements": "Eight partition energies, of B, P and As between Si or Ge and SiGe and of Be and Zn at junctions on GaAs and InP, were compared with values worked out from measured concentrations, after scaling to the measured alloy where that differed. r²SCAN had the preferred side right in all eight and missed them by 0.05 eV (root mean square), and HSE06 by 0.07 eV, against 0.12 eV for guessing no preference. Arsenic was tested only against Ge, and the values on Si are means over two ordered alloys, of which that with 25% Ge gave P no preference. No measurement tested the segregation energies to the interface itself, the shifts, the offsets, any interstitial, any other dopant or host, or any other sort of junction.", "numerical_checks": "In 13 cases at such junctions, r²SCAN single points in VASP came within 0.02 eV of our DFT code's for one segregation energy each and any shift, and a finer k-mesh moved those by up to 0.02 eV. A longer search found no lower site for that energy. In eight more, with Li, Na, Cu, Br, Tl, Pb, Sc and Cd, r²SCAN in VASP came within 0.03 eV.", "limits": "This is one ordered interface at 0 K, with one dopant atom in each cell. It has no steps, dislocations, vacancies, clusters or second phases, which can dominate a real sample, and nothing tests whether so much of the dopant would dissolve.", "interface": "Calculated figures here are r²SCAN's, unless another method is named. The cell is a coherent (0001) superlattice of 23 Å of GaN and 22 Å of AlN, in the wurtzite structure, at r²SCAN's lattice constant of GaN (a = 3.183 Å). The AlN is stretched by 2.4% in the plane. The two interfaces have opposite polarisation charges, and the doped one, in the cell's middle, has the AlN on the Ga-polar face. In the clean cell no carriers screen those charges, so an electron's energy changes by −0.52 eV/nm upwards through the GaN and by +0.58 through the AlN. These fields depend on the layers' thicknesses, and a dopant's carriers can screen them. The atoms and the period were relaxed in r²SCAN from the ideal lattice's sites. No intermixed or stepped interface was tried, and there are no dislocations.", "definitions": "The segregation energy is that of the cell with Mn on the lowest site found at the interface, less that with it on the lowest found in one side's interior, both in place of Al or Ga. It is negative where the dopant prefers the interface, which reaches from about 3.8 Å under the boundary to 2.5 Å over it. The boundary is the height at which GaN, below, meets AlN. The energies in sites count from that lowest site at the interface. Every cell is neutral and has one dopant, so in an interior too the dopants form a sheet. Its carriers can pass to the other side, 1 to 2 nm away, so that reference isn't a bulk crystal's at a set Fermi level. The shift is the rise that the dopant gives to the bands of AlN against those of GaN, from the electrostatic potential at each side's deep atoms, followed along its slope to the boundary. Only one of the cell's two interfaces is doped. An offset is the edge of AlN less that of GaN. Sites that replace different atoms are compared at the chemical potentials that the crystals GaN and AlN set. It wasn't tried in place of N or as an interstitial, where it may lie lower.", "warnings": ["There is no value at a lower density, so how far the results are from a lone dopant's is untested.", "Some of these results are doubtful; see the notes after them."], "dopant_density_in_1e14_per_cm2": 2.85, "segregation_energy_eV": {"from the interior of GaN": {"r2SCAN": -0.03, "HSE06": null}, "from the interior of AlN": {"r2SCAN": 0.03, "HSE06": 0.04}}, "band_offset_shift_eV": {"r2SCAN": -0.17, "HSE06": -0.23}, "lowest_site_at_the_interface": {"relaxed_in": "r2SCAN", "place": "the second atomic layer of AlN", "sort": "in place of Al", "height_over_the_boundary_A": 1.5, "neighbours": "4 N at 1.93 to 2.02 Å", "replaces_atom": 77, "moment_muB": {"r2SCAN": 4.0}}, "partition_energy_eV": {"inside AlN less inside GaN": {"r2SCAN": -0.06, "HSE06": null}}, "band_offsets_eV": {"r2SCAN": {"clean": {"valence": -0.5, "conduction": 1.51}, "doped": {"valence": -0.67, "conduction": 1.34}}, "HSE06": {"clean": {"valence": -0.48, "conduction": 1.39}, "doped": {"valence": -0.71, "conduction": 1.16}}}, "sites": [{"relaxed_in": "r2SCAN", "place": "the interior of GaN", "sort": "in place of Ga", "height_over_the_boundary_A": -11.4, "neighbours": "4 N at 1.96 to 2.03 Å", "replaces_atom": 37, "moment_muB": {"r2SCAN": 4.0}, "counts_as_the_interface": false, "energy_eV": {"r2SCAN": 0.03, "HSE06": null}}, {"relaxed_in": "r2SCAN", "place": "the fifth atomic layer of GaN", "sort": "in place of Ga", "height_over_the_boundary_A": -6.2, "neighbours": "4 N at 1.96 to 2.03 Å", "replaces_atom": 53, "moment_muB": {"r2SCAN": 4.0}, "counts_as_the_interface": false, "energy_eV": {"r2SCAN": 0.03}}, {"relaxed_in": "r2SCAN", "place": "the third atomic layer of GaN", "sort": "in place of Ga", "height_over_the_boundary_A": -3.6, "neighbours": "4 N at 1.96 to 2.03 Å", "replaces_atom": 61, "moment_muB": {"r2SCAN": 4.0}, "counts_as_the_interface": true, "energy_eV": {"r2SCAN": 0.02}, "band_offset_shift_eV": {"r2SCAN": 0.13}}, {"relaxed_in": "r2SCAN", "place": "the first atomic layer of GaN", "sort": "in place of Ga", "height_over_the_boundary_A": -1.0, "neighbours": "4 N at 1.96 to 2.04 Å", "replaces_atom": 69, "moment_muB": {"r2SCAN": 4.0}, "counts_as_the_interface": true, "energy_eV": {"r2SCAN": 0.01, "HSE06": null}, "band_offset_shift_eV": {"r2SCAN": 0.14, "HSE06": 0.13}}, {"relaxed_in": "r2SCAN", "place": "the second atomic layer of AlN", "sort": "in place of Al", "height_over_the_boundary_A": 1.5, "neighbours": "4 N at 1.93 to 2.02 Å", "replaces_atom": 77, "moment_muB": {"r2SCAN": 4.0}, "counts_as_the_interface": true, "energy_eV": {"r2SCAN": 0.0, "HSE06": 0.0}, "band_offset_shift_eV": {"r2SCAN": -0.17, "HSE06": -0.23}}, {"relaxed_in": "r2SCAN", "place": "the interior of AlN", "sort": "in place of Al", "height_over_the_boundary_A": 11.4, "neighbours": "4 N at 1.92 to 2.00 Å", "replaces_atom": 109, "moment_muB": {"r2SCAN": 4.0}, "counts_as_the_interface": false, "energy_eV": {"r2SCAN": -0.03, "HSE06": -0.04}}], "change_in_an_electrons_potential_energy": {"about": "In r²SCAN, with the dopant on that lowest site: the median over the other atoms in slices of 4 Å, against the deep atoms of GaN.", "height_over_the_boundary_A": [-22, -18, -14, -10, -6, -2, 2, 5, 10, 14, 18, 21], "eV": [-0.04, -0.03, -0.01, 0.01, 0.02, 0.04, 0.08, -0.1, -0.09, -0.08, -0.06, -0.05]}, "why_null": ["For HSE06's segregation energy from GaN: r²SCAN gave only one of the two sites the distortion that splits Mn's partly filled level, which HSE06 favours, so HSE06's −0.22 eV compares two forms as well as two places.", "For HSE06's partition energy: r²SCAN gave only one of the two sites the distortion that splits Mn's partly filled level, which HSE06 favours, so HSE06's −0.26 eV compares two forms as well as two places.", "For an energy in sites: r²SCAN gave only one of the two sites the distortion that splits Mn's partly filled level, which HSE06 favours, so HSE06's +0.22 eV compares two forms as well as two places.", "For an energy in sites: r²SCAN gave only one of the two sites the distortion that splits Mn's partly filled level, which HSE06 favours, so HSE06's +0.21 eV compares two forms as well as two places."], "structures": {"about": "Cartesian positions in Å, both relaxed in r²SCAN. The doped one has the lowest site at the interface, and began from PET-MAD's relaxed structure. Atoms count from 1.", "cell": [[6.3656, 0.0, 0.0], [-3.1828, 5.5127, 0.0], [0.0, 0.0, 45.472]], "boundary_z": 23.05, "clean": ["N 0.000 1.838 0.713", "N -1.592 4.595 0.713", "N 3.182 1.838 0.712", "N 1.591 4.595 0.713", "Ga 1.591 0.920 1.349", "Ga -0.001 3.676 1.349", "Ga 4.774 0.920 1.349", "Ga 3.182 3.676 1.349", "N 1.591 0.919 3.311", "N -0.001 3.676 3.312", "N 4.774 0.919 3.312", "N 3.182 3.676 3.312", "Ga -0.001 1.838 3.937", "Ga -1.592 4.595 3.937", "Ga 3.182 1.838 3.937", "Ga 1.591 4.594 3.937", "N -0.001 1.838 5.900", "N -1.592 4.594 5.900", "N 3.182 1.838 5.900", "N 1.591 4.594 5.900", "Ga 1.591 0.919 6.526", "Ga -0.001 3.676 6.526", "Ga 4.774 0.919 6.526", "Ga 3.182 3.676 6.526", "N 1.591 0.919 8.490", "N -0.001 3.676 8.490", "N 4.774 0.919 8.490", "N 3.182 3.676 8.490", "Ga -0.001 1.838 9.115", "Ga -1.592 4.594 9.115", "Ga 3.182 1.838 9.115", "Ga 1.591 4.594 9.115", "N -0.001 1.838 11.079", "N -1.592 4.594 11.079", "N 3.182 1.838 11.079", "N 1.591 4.594 11.079", "Ga 1.591 0.919 11.705", "Ga -0.001 3.676 11.705", "Ga 4.773 0.919 11.705", "Ga 3.182 3.676 11.705", "N 1.590 0.919 13.668", "N -0.001 3.676 13.668", "N 4.773 0.919 13.668", "N 3.182 3.676 13.668", "Ga -0.001 1.838 14.294", "Ga -1.593 4.594 14.294", "Ga 3.182 1.838 14.294", "Ga 1.590 4.594 14.294", "N -0.001 1.838 16.258", "N -1.593 4.594 16.258", "N 3.182 1.838 16.258", "N 1.590 4.594 16.258", "Ga 1.590 0.919 16.884", "Ga -0.001 3.675 16.884", "Ga 4.773 0.919 16.884", "Ga 3.181 3.675 16.884", "N 1.590 0.919 18.848", "N -0.001 3.675 18.848", "N 4.773 0.919 18.848", "N 3.181 3.675 18.848", "Ga -0.001 1.838 19.473", "Ga -1.593 4.594 19.473", "Ga 3.181 1.837 19.473", "Ga 1.590 4.594 19.473", "N -0.001 1.837 21.437", "N -1.593 4.594 21.437", "N 3.181 1.837 21.437", "N 1.590 4.594 21.437", "Ga 1.590 0.919 22.066", "Ga -0.001 3.675 22.065", "Ga 4.773 0.918 22.066", "Ga 3.181 3.675 22.066", "N 1.590 0.918 24.035", "N -0.002 3.675 24.034", "N 4.773 0.918 24.034", "N 3.181 3.675 24.034", "Al -0.002 1.837 24.591", "Al -1.593 4.594 24.591", "Al 3.181 1.837 24.591", "Al 1.590 4.594 24.591", "N -0.001 1.837 26.488", "N -1.593 4.593 26.489", "N 3.181 1.837 26.489", "N 1.590 4.593 26.488", "Al 1.590 0.918 27.055", "Al -0.001 3.675 27.055", "Al 4.773 0.918 27.055", "Al 3.182 3.675 27.055", "N 1.590 0.918 28.951", "N -0.001 3.675 28.951", "N 4.773 0.918 28.951", "N 3.182 3.675 28.951", "Al -0.001 1.837 29.517", "Al -1.592 4.594 29.517", "Al 3.182 1.837 29.517", "Al 1.590 4.594 29.517", "N -0.001 1.837 31.413", "N -1.592 4.594 31.413", "N 3.182 1.837 31.413", "N 1.590 4.594 31.413", "Al 1.591 0.919 31.979", "Al -0.001 3.675 31.979", "Al 4.773 0.919 31.979", "Al 3.182 3.675 31.978", "N 1.591 0.919 33.874", "N -0.001 3.675 33.874", "N 4.774 0.919 33.874", "N 3.182 3.675 33.874", "Al -0.001 1.838 34.440", "Al -1.592 4.594 34.440", "Al 3.182 1.838 34.440", "Al 1.591 4.594 34.440", "N -0.001 1.838 36.336", "N -1.592 4.594 36.336", "N 3.182 1.838 36.336", "N 1.591 4.594 36.336", "Al 1.591 0.919 36.902", "Al -0.001 3.676 36.902", "Al 4.774 0.919 36.902", "Al 3.182 3.676 36.902", "N 1.591 0.920 38.798", "N -0.001 3.676 38.798", "N 4.774 0.919 38.798", "N 3.182 3.676 38.798", "Al -0.001 1.838 39.364", "Al -1.592 4.595 39.364", "Al 3.182 1.838 39.364", "Al 1.591 4.595 39.364", "N -0.001 1.838 41.260", "N -1.592 4.595 41.260", "N 3.182 1.838 41.260", "N 1.591 4.595 41.260", "Al 1.591 0.919 41.826", "Al -0.001 3.676 41.826", "Al 4.774 0.919 41.826", "Al 3.182 3.676 41.826", "N 1.591 0.920 43.722", "N -0.001 3.676 43.722", "N 4.774 0.920 43.722", "N 3.182 3.676 43.722", "Al 0.000 1.838 44.286", "Al -1.592 4.595 44.286", "Al 3.182 1.838 44.286", "Al 1.591 4.595 44.287"], "doped": ["N -0.003 1.836 0.717", "N -1.594 4.592 0.717", "N 3.180 1.836 0.717", "N 1.589 4.592 0.717", "Ga 1.589 0.917 1.354", "Ga -0.003 3.674 1.354", "Ga 4.772 0.917 1.354", "Ga 3.180 3.674 1.354", "N 1.589 0.920 3.316", "N -0.002 3.676 3.316", "N 4.772 0.920 3.316", "N 3.181 3.676 3.316", "Ga -0.002 1.839 3.943", "Ga -1.594 4.595 3.943", "Ga 3.181 1.839 3.943", "Ga 1.589 4.595 3.943", "N -0.002 1.841 5.906", "N -1.593 4.597 5.906", "N 3.181 1.841 5.906", "N 1.589 4.597 5.906", "Ga 1.589 0.922 6.533", "Ga -0.002 3.678 6.533", "Ga 4.772 0.922 6.533", "Ga 3.181 3.678 6.533", "N 1.590 0.924 8.496", "N -0.002 3.680 8.496", "N 4.772 0.924 8.496", "N 3.181 3.680 8.496", "Ga -0.002 1.843 9.122", "Ga -1.593 4.599 9.122", "Ga 3.181 1.843 9.122", "Ga 1.590 4.599 9.122", "N -0.001 1.845 11.086", "N -1.593 4.601 11.086", "N 3.181 1.845 11.086", "N 1.590 4.601 11.086", "Ga 1.590 0.926 11.712", "Ga -0.001 3.683 11.712", "Ga 4.773 0.926 11.712", "Ga 3.181 3.683 11.713", "N 1.590 0.928 13.675", "N -0.001 3.685 13.675", "N 4.773 0.928 13.675", "N 3.182 3.685 13.676", "Ga -0.001 1.847 14.302", "Ga -1.592 4.604 14.302", "Ga 3.182 1.847 14.302", "Ga 1.590 4.604 14.302", "N -0.001 1.849 16.265", "N -1.592 4.606 16.266", "N 3.182 1.849 16.265", "N 1.590 4.606 16.266", "Ga 1.590 0.931 16.892", "Ga -0.001 3.686 16.893", "Ga 4.774 0.931 16.892", "Ga 3.182 3.687 16.890", "N 1.589 0.934 18.856", "N -0.001 3.687 18.858", "N 4.775 0.934 18.856", "N 3.182 3.689 18.851", "Ga -0.001 1.850 19.490", "Ga -1.594 4.608 19.479", "Ga 3.182 1.853 19.479", "Ga 1.592 4.608 19.479", "N -0.001 1.852 21.464", "N -1.596 4.610 21.438", "N 3.182 1.856 21.439", "N 1.595 4.610 21.438", "Ga 1.600 0.930 22.078", "Ga -0.001 3.703 22.073", "Ga 4.764 0.930 22.077", "Ga 3.182 3.690 22.075", "N 1.663 0.893 24.042", "N -0.001 3.763 24.020", "N 4.700 0.893 24.045", "N 3.182 3.687 24.043", "Mn -0.004 1.826 24.577", "Al -1.587 4.599 24.593", "Al 3.180 1.850 24.601", "Al 1.585 4.597 24.594", "N -0.006 1.810 26.507", "N -1.594 4.581 26.497", "N 3.179 1.834 26.502", "N 1.587 4.580 26.497", "Al 1.604 0.897 27.053", "Al -0.004 3.675 27.046", "Al 4.753 0.896 27.054", "Al 3.179 3.668 27.059", "N 1.587 0.907 28.950", "N -0.004 3.657 28.945", "N 4.770 0.906 28.951", "N 3.179 3.665 28.956", "Al -0.004 1.823 29.519", "Al -1.596 4.580 29.516", "Al 3.178 1.828 29.516", "Al 1.588 4.580 29.515", "N -0.004 1.826 31.413", "N -1.594 4.583 31.411", "N 3.179 1.826 31.412", "N 1.586 4.582 31.411", "Al 1.588 0.907 31.980", "Al -0.004 3.664 31.980", "Al 4.769 0.907 31.979", "Al 3.179 3.664 31.978", "N 1.588 0.909 33.875", "N -0.004 3.665 33.875", "N 4.770 0.909 33.875", "N 3.179 3.665 33.874", "Al -0.004 1.828 34.442", "Al -1.595 4.584 34.442", "Al 3.179 1.828 34.442", "Al 1.588 4.584 34.442", "N -0.004 1.829 36.337", "N -1.595 4.586 36.337", "N 3.179 1.829 36.337", "N 1.588 4.586 36.337", "Al 1.588 0.911 36.905", "Al -0.003 3.667 36.904", "Al 4.771 0.911 36.905", "Al 3.179 3.667 36.905", "N 1.588 0.912 38.800", "N -0.003 3.668 38.800", "N 4.771 0.912 38.800", "N 3.180 3.668 38.800", "Al -0.003 1.831 39.367", "Al -1.595 4.587 39.367", "Al 3.180 1.831 39.367", "Al 1.588 4.587 39.367", "N -0.003 1.833 41.262", "N -1.594 4.589 41.262", "N 3.180 1.833 41.262", "N 1.588 4.589 41.262", "Al 1.588 0.914 41.830", "Al -0.003 3.670 41.830", "Al 4.771 0.914 41.830", "Al 3.180 3.670 41.830", "N 1.589 0.915 43.725", "N -0.003 3.672 43.725", "N 4.771 0.915 43.725", "N 3.180 3.672 43.725", "Al -0.003 1.834 44.291", "Al -1.594 4.591 44.291", "Al 3.180 1.834 44.291", "Al 1.589 4.591 44.291"]}, "notes_on_the_results": {"warnings": ["In r²SCAN a site in the first atomic layer of GaN is only 0.01 eV over the interface's lowest and gives a shift of +0.14 eV, so the shift hangs on which is taken.", "In r²SCAN a site in the third atomic layer of GaN is only 0.02 eV over the interface's lowest and gives a shift of +0.13 eV, so the shift hangs on which is taken.", "The clean cell has a built-in field, so its band edges are followed to the boundary, and in r²SCAN its offsets change by 0.11 eV for each Å by which that is placed differently.", "The cell's built-in field acts on any carriers that the dopant frees, so its values depend on the layers' thickness."]}, "run_times": ["r²SCAN relaxation in our DFT code, 19 runs (144 atoms): 68 to 728 s each on 16 vCPUs (AMD EPYC, Intel Xeon).", "search of the dopant's sites with the learned potential PET-MAD (144 atoms): 206 s on 16 vCPUs (AMD EPYC).", "r²SCAN single point in our DFT code, 13 runs (4 to 144 atoms): 5 to 404 s each on 16 vCPUs (AMD EPYC).", "r²SCAN single point in our DFT code, 6 runs (144 atoms): 372 to 538 s each on 32 vCPUs (AMD EPYC).", "HSE06 single point in our DFT code, 4 runs (4 to 144 atoms): 8 to 205 s each on 16 vCPUs (AMD EPYC).", "HSE06 single point in our DFT code, 6 runs (144 atoms): 227 to 552 s each on 32 vCPUs (AMD EPYC).", "run in our DFT code that needed a larger machine, 2 runs (144 atoms): 578 to 700 s each on 32 vCPUs (AMD EPYC).", "run in our DFT code that needed a larger machine, 2 runs (144 atoms): 828 to 1,025 s each on 60 vCPUs (Intel Xeon).", "HSE06 single point in our DFT code, 2 runs (144 atoms): 886 to 1,844 s each on 60 vCPUs (AMD EPYC, Intel Xeon).", "r²SCAN band edges of a bulk crystal in our DFT code, 4 runs (4 atoms): 4 to 8 s each on 16 vCPUs (AMD EPYC).", "HSE06 band edges of a bulk crystal in our DFT code, 2 runs (4 atoms): 8 to 10 s each on 16 vCPUs (AMD EPYC)."]}